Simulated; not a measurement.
{"material": "amorphous Al₄₉Si₃₈B₁₃ oxide", "family": "silicate glasses and oxynitrides", "design": {"base": "Al", "second": "Si", "second_percent": 38, "third": "B", "third_percent": 13, "fourth": null, "fourth_percent": 0, "nitrogen": 0}, "nominal_atomic_percent": {"Al": 18.22, "B": 4.83, "O": 62.83, "Si": 14.13}, "method": "One cell of this glass, which learned potentials quenched from the melt and DFT then relaxed. One cell's values scatter about the glass's. Springs kept the hot anions from pairing. So fast a quench leaves more disorder than a real glass has, and the composition may really crystallise or unmix. VASP then calculated the cells in r²SCAN+rVV10 at one k-point, without spin. A cell counts as relaxed if no force is over 0.15 eV/Å. A learned potential proposes how the ions follow a strain or a field, and directions in which it slides are pinned. That can leave one cell's modulus a fifth too high. The moduli are Voigt's averages, an upper bound. Neighbours are counted within 1.32 times the cation's usual distance to its three nearest anions, and their means are over the cations. The mean bond length averages each kind of bond's median. The formation energy is from the elements' crystals and molecules, whose runs had their own cutoff and k-meshes, with no correction. The electrons' responses are plain r²SCAN's. The spectrum is of independent electrons on a finer mesh, with the empty bands raised by HSE06's shift. Tauc's line is fitted where α is 30,000 to 200,000 per cm, and no gap is given where it ends well below the cells' lowest transitions. The index is at 633 nm, from ε∞ in a finite field, with that spectrum's dispersion.", "check_against_measurements": {"summary": "Against measurements on dense films and bulk glasses of oxides and oxynitrides, this method's mean error, and its root-mean-square error in a change, were: density 1% low and 5% (45 cases); Young's modulus 18% low and 21% (29 cases); index 1% high and 3% (34 cases); dielectric constant κ 3% low and 37% (76 cases); Tauc gap 13% low and 23% (31 cases, and 1 with no value). Over amorphous materials of all sorts, they were 1% high and 2% for 50 bond lengths, and 1% high and 13% for 53 coordination numbers. No formation energy or thermal conductivity was compared.", "properties": {"density": {"bar": "met", "least_change_taken_as_resolved": "12%"}, "Young's modulus": {"bar": "missed, with an error in a change of 21% (23% among films), against a bar of 11% and 64% for predicting no change", "least_change_taken_as_resolved": "26%"}, "refractive index": {"bar": "missed, with an error in a change of 4.1% among films, against a bar of 3.5% and 19% for predicting no change", "least_change_taken_as_resolved": "7%"}, "dielectric constant κ": {"bar": "missed, with an error in a change of 37% (45% among films), against a bar of 15% and 90% for predicting no change", "least_change_taken_as_resolved": "57%"}, "Tauc gap": {"bar": "missed, with an error in a change of 23%, against a bar of 9% and 39% for predicting no change", "least_change_taken_as_resolved": "26%"}, "mean bond length": {"bar": "missed, with an error in a change of 2.7% among films, against a bar of 2% and 22% for predicting no change", "least_change_taken_as_resolved": "4%"}, "mean coordination number": {"bar": "missed, with an error in a change of 13% (15% among films), against a bar of 10% and 69% for predicting no change", "least_change_taken_as_resolved": "17%"}}}, "atoms_in_the_cell": {"Al": 19, "B": 5, "O": 64, "Si": 14}, "density_g_per_cm3": 2.43, "youngs_modulus_gpa": 66.023, "mean_coordination": 3.921, "mean_bond_length_angstrom": 1.682, "formation_energy_ev_per_atom": -2.968, "static_dielectric_constant": 5.011, "refractive_index": 1.533, "tauc_gap_ev": 6.144, "bulk_modulus_gpa": 50.927, "shear_modulus_gpa": 25.711, "electronic_dielectric_constant": 2.322, "hse06_gap_between_levels_at_gamma_ev": 5.824, "failures": [], "structure_from_the_learned_potential": {"cubic_cell_side_angstrom": 11.087, "positions_angstrom": {"Al": [[5.359, 4.971, 2.577], [3.727, 1.915, 9.576], [9.885, 7.285, 7.663], [10.745, 10.235, 0.987], [9.133, 2.281, 4.234], [0.869, 9.505, 8.96], [1.593, 6.804, 10.723], [5.288, 1.573, 3.026], [7.914, 0.235, 2.066], [5.379, 0.87, 7.396], [2.885, 7.332, 8.091], [6.694, 5.922, 5.237], [6.838, 2.048, 9.3], [1.124, 0.874, 10.137], [8.281, 9.06, 1.013], [9.945, 9.739, 6.402], [1.096, 5.207, 6.666], [1.21, 2.123, 5.415], [9.757, 4.144, 8.051]], "B": [[3.125, 1.683, 1.244], [7.807, 7.295, 9.736], [5.384, 6.932, 9.701], [7.763, 8.295, 5.802], [2.679, 7.321, 5.365]], "O": [[2.192, 1.475, 8.77], [5.145, 9.067, 4.608], [2.255, 4.795, 3.399], [9.407, 6.106, 2.196], [4.745, 8.219, 2.17], [10.599, 10.057, 4.839], [9.064, 8.125, 6.285], [8.147, 4.324, 7.477], [2.442, 5.551, 7.764], [4.599, 3.406, 3.2], [11.078, 6.659, 0.194], [6.798, 7.416, 6.092], [4.383, 5.742, 1.406], [1.668, 7.823, 9.235], [9.829, 4.012, 9.781], [1.528, 6.455, 5.344], [2.495, 2.811, 1.705], [10.83, 1.665, 4.468], [4.281, 6.399, 8.918], [6.611, 6.73, 9.238], [10.861, 8.808, 7.705], [5.549, 6.33, 3.854], [0.735, 6.979, 2.741], [6.801, 1.7, 1.985], [8.774, 2.72, 0.772], [3.989, 3.588, 9.129], [5.282, 1.063, 9.214], [3.12, 7.857, 6.489], [2.617, 7.637, 0.733], [10.236, 2.503, 7.55], [0.264, 10.958, 2.438], [11.025, 1.866, 10.902], [6.016, 10.584, 6.65], [2.813, 1.32, 11.02], [10.789, 5.166, 4.246], [2.333, 10.09, 8.151], [6.804, 4.347, 1.886], [4.081, 1.035, 1.92], [7.634, 9.462, 5.079], [3.215, 7.431, 4.14], [1.181, 3.652, 6.139], [5.94, 0.483, 4.199], [8.979, 0.669, 3.41], [7.22, 9.753, 2.168], [3.772, 1.034, 6.891], [2.525, 2.223, 4.274], [8.681, 1.609, 9.396], [0.817, 10.196, 10.726], [9.129, 3.593, 3.159], [10.017, 8.603, 1.522], [9.038, 10.747, 0.726], [2.298, 5.262, 10.325], [10.658, 5.662, 7.437], [6.109, 4.419, 5.868], [1.257, 0.668, 6.349], [11.023, 0.232, 8.816], [9.126, 0.027, 7.107], [6.515, 2.301, 7.537], [6.505, 2.97, 10.705], [5.044, 7.651, 10.772], [7.985, 2.535, 5.449], [8.905, 7.081, 9.009], [7.796, 8.022, 10.862], [8.23, 5.71, 4.512]], "Si": [[1.09, 5.831, 3.801], [3.258, 4.98, 9.112], [7.221, 3.059, 1.058], [2.897, 3.309, 3.198], [10.589, 7.056, 1.643], [9.68, 2.624, 10.538], [2.38, 0.459, 7.446], [9.815, 1.062, 8.106], [6.168, 10.234, 5.093], [9.303, 5.132, 3.506], [7.22, 3.443, 6.515], [4.135, 7.284, 0.998], [10.556, 0.153, 3.785], [4.745, 7.832, 3.707]]}}, "structure_relaxed_by_dft": {"cubic_cell_side_angstrom": 11.067, "positions_angstrom": {"Al": [[5.353, 4.983, 2.558], [3.728, 1.896, 9.553], [9.874, 7.266, 7.65], [10.73, 10.217, 0.987], [9.123, 2.272, 4.226], [0.866, 9.483, 8.948], [1.576, 6.777, 10.705], [5.288, 1.584, 3.023], [7.896, 0.241, 2.061], [5.389, 0.862, 7.389], [2.881, 7.325, 8.087], [6.66, 5.903, 5.224], [6.828, 2.046, 9.293], [1.129, 0.868, 10.117], [8.264, 9.048, 1.017], [9.922, 9.711, 6.39], [1.099, 5.192, 6.657], [1.215, 2.114, 5.402], [9.736, 4.142, 8.025]], "B": [[3.123, 1.673, 1.238], [7.801, 7.259, 9.74], [5.375, 6.922, 9.688], [7.744, 8.271, 5.788], [2.669, 7.32, 5.357]], "O": [[2.186, 1.473, 8.746], [5.131, 9.06, 4.603], [2.256, 4.8, 3.382], [9.373, 6.104, 2.201], [4.722, 8.235, 2.158], [10.573, 10.028, 4.827], [9.043, 8.103, 6.283], [8.134, 4.337, 7.436], [2.437, 5.539, 7.752], [4.598, 3.41, 3.178], [11.045, 6.629, 0.199], [6.775, 7.394, 6.077], [4.399, 5.755, 1.372], [1.651, 7.8, 9.223], [9.798, 4.016, 9.754], [1.526, 6.436, 5.338], [2.491, 2.808, 1.691], [10.811, 1.659, 4.469], [4.27, 6.377, 8.911], [6.606, 6.679, 9.246], [10.844, 8.791, 7.69], [5.527, 6.329, 3.838], [0.724, 6.983, 2.743], [6.796, 1.709, 1.988], [8.766, 2.714, 0.772], [3.993, 3.569, 9.113], [5.288, 1.05, 9.204], [3.099, 7.856, 6.486], [2.594, 7.62, 0.729], [10.207, 2.496, 7.535], [0.274, 10.951, 2.427], [11.021, 1.879, 10.875], [6.024, 10.549, 6.653], [2.81, 1.302, 10.995], [10.764, 5.159, 4.24], [2.34, 10.066, 8.151], [6.808, 4.358, 1.89], [4.084, 1.036, 1.922], [7.626, 9.441, 5.06], [3.197, 7.433, 4.127], [1.176, 3.634, 6.137], [5.926, 0.501, 4.21], [8.963, 0.665, 3.401], [7.192, 9.746, 2.16], [3.782, 1.029, 6.879], [2.523, 2.223, 4.259], [8.666, 1.601, 9.387], [0.814, 10.169, 10.705], [9.12, 3.578, 3.146], [9.999, 8.595, 1.522], [9.024, 10.732, 0.725], [2.284, 5.236, 10.308], [10.642, 5.649, 7.421], [6.076, 4.391, 5.842], [1.266, 0.652, 6.328], [11.005, 0.224, 8.799], [9.098, 0.011, 7.101], [6.518, 2.296, 7.532], [6.494, 2.978, 10.688], [5.017, 7.683, 10.727], [7.97, 2.517, 5.436], [8.898, 7.074, 8.998], [7.788, 7.977, 10.876], [8.197, 5.685, 4.508]], "Si": [[1.085, 5.828, 3.795], [3.254, 4.96, 9.097], [7.217, 3.066, 1.062], [2.896, 3.313, 3.185], [10.559, 7.046, 1.643], [9.669, 2.627, 10.515], [2.387, 0.451, 7.429], [9.792, 1.053, 8.092], [6.163, 10.22, 5.087], [9.278, 5.12, 3.502], [7.203, 3.435, 6.495], [4.123, 7.3, 0.98], [10.541, 0.149, 3.778], [4.727, 7.832, 3.692]]}}, "run_times": ["melt and quench on the learned potential PET-MAD-S 1.6 (with VASP's single points, to correct its pressure), 6 runs (97 to 102 atoms): 4,833 to 13,224 s each on 4 vCPUs (AMD EPYC).", "r²SCAN+rVV10 relaxation in VASP, 6 runs (97 to 102 atoms): 155 to 646 s each on 16 vCPUs (AMD EPYC, Intel Xeon).", "r²SCAN response to a field in VASP, 4 runs (97 to 102 atoms): 628 to 1,038 s each on 16 vCPUs (AMD EPYC, Intel Xeon).", "r²SCAN+rVV10 force constants in VASP, 4 runs (97 to 102 atoms): 348 to 468 s each on 16 vCPUs (AMD EPYC, Intel Xeon).", "r²SCAN+rVV10 elastic constants in VASP, 6 runs (97 to 102 atoms): 495 to 931 s each on 16 vCPUs (AMD EPYC, Intel Xeon).", "HSE06 levels in VASP, 4 runs (97 to 102 atoms): 88 to 192 s each on 16 vCPUs (AMD EPYC, Intel Xeon).", "r²SCAN optical spectrum in VASP, 4 runs (97 to 102 atoms): 390 to 813 s each on 16 vCPUs (AMD EPYC).", "r²SCAN response to a field in VASP (again, by damped steps, as the Born charges had missed their sum rule) (102 atoms): 2,308 s on 16 vCPUs (AMD EPYC)."]}